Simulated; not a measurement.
{"formula": "Ag4Hg3Sn2Se9", "space_group": "P1", "property": "relaxed structure and formation energy", "method": {"name": "r²SCAN+rVV10", "program": "dft", "known_error": "On compounds with a large volume per atom in our tests, it missed measured formation enthalpies by 0.06 eV per atom and volumes by 1.7% on average. Its competing phases and elements may have used one too. Put on one zero, their energies agreed within 0.13 meV per atom in nine of ten, but about one magnetic run in fifty ended in another state."}, "notes": ["The values with spin–orbit coupling rest on a further run, with no atom moved. All the others leave it out.", "The hull is built from a list of measured and predicted phases of these elements, in the same method. Most of those were relaxed by a learned potential and then loosely by DFT, which in a few left the potential's cell as it was.", "In our tests the cohesive energies of 22 transition metals missed by 0.4 eV per atom on average, and a compound carries its elements' errors in proportion.", "A label such as Ag1 counts that element's sites, in the structure's order.", "r²SCAN+rVV10 puts Cu's and Ag's filled d levels too high, so such a compound's gap is typically 0.6 to 1.1 eV too narrow, and can close."], "caution": "Some of these results are doubtful; see the notes after them.", "structure": {"cell": {"a": 7.378, "b": 7.234, "c": 10.409, "alpha": 93.43, "beta": 89.21, "gamma": 119.06}, "sites": [["Ag", "1a", 0, 0, 0], ["Ag", "1a", 0.0659, 0.6698, 0.2767], ["Ag", "1a", 0.0318, 0.348, 0.6717], ["Ag", "1a", 0.3008, 0.6136, -0.1065], ["Hg", "1a", 0.3139, 0.4265, 0.3386], ["Hg", "1a", 0.8131, 0.8084, 0.5416], ["Hg", "1a", 0.6887, 0.0466, 0.2542], ["Sn", "1a", 0.3714, 1.0151, 0.6146], ["Sn", "1a", 0.6569, 0.3387, -0.0367], ["Se", "1a", -0.0422, 0.3379, 0.4113], ["Se", "1a", 0.0542, 0.0065, 0.729], ["Se", "1a", 0.4078, 0.6944, 0.658], ["Se", "1a", 0.3436, 1.0438, 0.3731], ["Se", "1a", 0.3401, 0.3562, 0.0456], ["Se", "1a", 0.6812, 0.366, 0.7123], ["Se", "1a", 0.6359, -0.0166, 0.0061], ["Se", "1a", 0.6955, 0.6849, 0.3146], ["Se", "1a", 1.0104, 0.649, 0.0267]], "relaxed_in": "r²SCAN+rVV10", "before_relaxation": {"source": "a calculated one from the Materials Project", "space_group": "P1", "cell": {"a": 7.576, "b": 7.588, "c": 10.698, "alpha": 90.1, "beta": 90.58, "gamma": 119.77}, "sites": [["Ag", "1a", 0, 0, 0], ["Ag", "1a", 0.0034, 0.6651, 0.3227], ["Ag", "1a", 0.0094, 0.3336, 0.6593], ["Ag", "1a", 0.3326, 0.6682, 0.0002], ["Hg", "1a", 0.3273, 0.3464, 0.3349], ["Hg", "1a", 0.6672, 0.6905, 0.6507], ["Hg", "1a", 0.6873, 0.0099, 0.3344], ["Sn", "1a", 0.3295, 0.9958, 0.6626], ["Sn", "1a", 0.6681, 0.3361, 0.0085], ["Se", "1a", 0.0013, 0.3461, 0.4156], ["Se", "1a", 0.0154, 0.0074, 0.7491], ["Se", "1a", 0.331, 0.6758, 0.7488], ["Se", "1a", 0.3319, 0.9986, 0.4194], ["Se", "1a", 0.3389, 0.335, 0.076], ["Se", "1a", 0.6654, 0.3275, 0.7527], ["Se", "1a", 0.6672, 0.0068, 0.0755], ["Se", "1a", 0.6783, 0.6678, 0.4059], ["Se", "1a", 0.995, 0.6626, 0.0741]]}}, "values": {"formation_energy_eV_per_atom": -0.247, "energy_above_hull_meV_per_atom": 28, "cohesive_energy_eV_per_atom": 2.81, "band_gap_eV": 0.52, "gap_is_direct": true, "least_direct_gap_eV": 0.52, "density_g_per_cm3": 6.79, "volume_Å3_per_atom": 26.93, "magnetic_order": "none", "formation_energy_with_spin_orbit_eV_per_atom": -0.248, "band_gap_with_spin_orbit_eV": 0.49, "least_direct_gap_with_spin_orbit_eV": 0.49, "dimensions_of_bonding": 3, "is_polar": true, "nearest_neighbours_Å": {"Hg–Se": 2.49, "Sn–Se": 2.53, "Ag–Se": 2.58}, "neighbours": {"Ag1": "4 Se at 2.60 to 2.84 Å [AgSe₄, with angles of 93 to 121°]", "Ag2": "4 Se (3 at 2.62 and 1 at 2.81 Å) and 1 Hg at 3.19 Å [AgSe₄, with angles of 90 to 124°]", "Ag3": "4 Se at 2.66 to 2.76 Å and 1 Ag at 2.98 Å [AgSe₄, with angles of 88 to 123°]", "Ag4": "4 Se (1 at 2.58, 2 at 2.64 and 1 at 2.81 Å) and 1 Ag at 2.98 Å [AgSe₄, with angles of 95 to 131°]", "Hg1": "4 Se (2 at 2.50 to 2.53 and 2 at 2.92 to 3.08 Å, the nearest two 152° apart) and 1 Ag at 3.19 Å [HgSe₄, with angles of 82 to 152°; 1 more Se at 3.64 Å]", "Hg2": "3 Se (1 at 2.49, 1 at 2.51 and 1 at 2.95 Å, the nearest two 159° apart) [HgSe₃, flat, with angles of 99, 101 and 159°; 1 more Se at 3.46 Å]", "Hg3": "4 Se at 2.58 to 2.81 Å [HgSe₄, with angles of 95 to 136°]", "Sn1 and Sn2": "4 Se at 2.53 to 2.63 Å [SnSe₄ tetrahedron, angles 99 to 117°]", "Se1": "2 Hg at 2.50 and 2.58 Å and 2 Ag at 2.62 and 2.76 Å", "Se2 and Se7": "1 Hg at 2.51 to 2.60 Å, 1 Sn at 2.56 to 2.59 Å and 2 Ag at 2.63 to 2.84 Å", "Se3 and Se5": "1 Sn at 2.53 to 2.54 Å, 2 Ag at 2.58 to 2.70 Å and 1 Hg at 2.95 to 3.08 Å", "Se4": "1 Sn at 2.55 Å, 1 Ag at 2.62 Å and 2 Hg at 2.81 and 2.92 Å", "Se6": "2 Sn at 2.61 and 2.63 Å and 1 Ag at 2.68 Å", "Se8": "3 Hg (1 at 2.49, 1 at 2.53 and 1 at 2.75 Å) and 1 Ag at 2.81 Å", "Se9": "1 Sn at 2.54 Å and 3 Ag (1 at 2.61, 1 at 2.62 and 1 at 2.64 Å)"}, "shortest_distances_of_other_pairs_Å": {"Hg–Sn": 3.71, "Hg–Hg": 3.87}, "lowest_mixture_of_other_formulas": [{"formula": "Ag8SnSe6", "space_group": "Pmn2_1", "share_of_atoms": 0.417, "formation_energy_eV_per_atom": -0.191, "structure_is_from": "the Materials Project"}, {"formula": "HgSe", "space_group": "P3_221", "share_of_atoms": 0.333, "formation_energy_eV_per_atom": -0.254, "structure_is_from": "the Materials Project"}, {"formula": "SnSe2", "space_group": "P-3m1", "share_of_atoms": 0.25, "formation_energy_eV_per_atom": -0.443, "structure_is_from": "the Materials Project"}], "energy_above_that_mixture_meV_per_atom": 28}, "notes_on_the_results": {"notes": ["DFT reaches this structure both by itself and after a learned potential has taken the relaxation's first steps. No distortion of lower symmetry was looked for, except any that an order of spins or orbitals brings, so the crystal may be unstable against one.", "With a gap as narrow as this crystal's, r²SCAN+rVV10 can put the wrong valley lowest, as it does in Ge.", "The crystal's relaxation moved far from the starting structure.", "Through their 4 Se, Ag1 and Ag4 each share corners with 5 Ag (Ag–Se–Ag 69 to 116°), 3 Hg and 4 Sn. Through its 4 Se, Ag2 shares corners with 3 Ag (Ag–Se–Ag 101 to 126°), 7 Hg and 2 Sn. Through its 4 Se, Ag3 shares corners with 3 Ag (Ag–Se–Ag 69 to 126°), 4 Hg and 4 Sn. Through their 4 Se, Hg1 and Hg3 each share corners with 6 Ag, 4 Hg (Hg–Se–Hg 95 to 114°) and 2 Sn. Through its 3 Se, Hg2 shares corners with 5 Ag, 2 Hg (Hg–Se–Hg 95 to 102°) and 2 Sn. Through its 4 Se, Sn1 shares corners with 6 Ag, 4 Hg and 1 Sn (Sn–Se–Sn 106°). Through its 4 Se, Sn2 shares corners with 8 Ag, 2 Hg and 1 Sn (Sn–Se–Sn 106°).", "The formation energy is relative to fcc Ag, solid Hg, grey Sn and trigonal Se.", "The HgSe in the mixture lies 24 meV per atom below its usual form, which is in space group F-43m (COD 9000047).", "No moments survive from a start with parallel spins.", "The band gap is direct, at Γ."]}, "run_times": {"relaxation_and_ground_state": ["The learned potential PET-MAD, first guess at the structure, which DFT may not use (18 atoms): 19 s on 4 vCPUs (AMD EPYC).", "r²SCAN+rVV10 single point, 6 runs (18 atoms): from 15 s (18 k-points, spin-polarised) to 68 s (144 k-points) on 16 vCPUs (AMD EPYC), summing to 3.6 min.", "r²SCAN+rVV10 relaxation, 3 runs (18 atoms): from 22 s (24 k-points, 2 steps) to 67 s (32 k-points, 11 steps) on 16 vCPUs (AMD EPYC), summing to 2.5 min.", "r²SCAN+rVV10 single point with band energies, 3 runs (18 atoms, 60 k-points): from 21 s (bands at 7 k-points) to 73 s (bands at 178 k-points) on 16 vCPUs (AMD EPYC), summing to 2.0 min.", "r²SCAN+rVV10+SOC single point with band energies (18 atoms, 32 k-points, bands at 15 k-points): 73 s on 16 vCPUs (AMD EPYC).", "Together these used 2.5 vCPU-hours."]}}